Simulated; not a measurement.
{"formula": "CrOF", "space_group": "Cmcm", "property": "dielectric response", "method": {"name": "r²SCAN+U+rVV10 (U = 1 eV on Cr) finite displacements for the vibrations and the Born charges, by forces and Berry phases, and HSE06 perturbation theory for the electronic permittivity, at 0 K, in its magnetic order", "program": "dft", "known_error": "In our tests of this method on magnetic insulators in which HSE06 gave a value, most of them with a U, the electronic permittivity was typically 5% from the measured one (12 crystals, whose mean errors reached 10%), and the static one typically 7% (15, many measured at room temperature, whose mean errors reached 21%), but no tested crystal was made of layers or chains."}, "notes": ["Perturbation theory here doesn't take r²SCAN with spin, so the electronic permittivity is HSE06's, on the same structure.", "The indices and the reflectance, at normal incidence, hold well below the gap and above the vibrations, and the polarisability is by Clausius and Mossotti's relation. A single permittivity is a mean over directions, and the single index and the reflectance follow from the mean electronic permittivity. The principal indices are listed lowest first, and the birefringence is their spread.", "Tensors have x along a and y in the plane of a and b, and a Born tensor is that of the atom at its site's listed position, with a row for each direction of the field.", "The listed frequencies are harmonic, at Γ and transverse, with each degenerate set given once. Stability away from Γ wasn't calculated.", "The remaining notes are on the crystal's structure and ground state.", "In our tests on oxides, the gap in r²SCAN with a U missed measured ones by 0.5 eV on average, and was about as often too wide as too narrow.", "r²SCAN+U+rVV10 can choose the wrong magnetic order, or give one to a crystal that really has none."], "caution": "The crystal's structure or ground state is in some doubt; see the notes after the results.", "values": {"static_permittivity": 6.13, "electronic_permittivity": 3.21, "ionic_permittivity": 2.92, "refractive_index": 1.79, "principal_refractive_indices": [1.519, 1.88, 1.945], "birefringence": 0.426, "reflectance_below_the_gap": 0.08, "electronic_polarisability_Å3_per_formula_unit": 3.82, "static_permittivity_tensor": [[7.78, 0, 0], [0, 2.92, 0], [0, 0, 7.69]], "electronic_permittivity_tensor": [[3.78, 0, 0], [0, 2.31, 0], [0, 0, 3.53]], "born_charges_e": [{"site": "Cr", "mean": 3.02, "tensor": [[3.51, 0, 0], [0, 1.74, 0], [0, 0, 3.79]]}, {"site": "O", "mean": -1.92, "tensor": [[-3.09, 0, 0], [0, -0.74, 0], [0, 0, -1.92]]}, {"site": "F", "mean": -1.1, "tensor": [[-0.41, 0, 0], [0, -1.0, 0], [0, 0, -1.87]]}], "infrared_active_frequencies_cm-1": [200, 427, 476, 493, 526, 607], "permittivity_that_each_adds": [0.0, 0.31, 1.08, 0.09, 1.33, 0.11], "other_optical_frequencies_cm-1": [142, 214, 263, 335, 447, 499, 514, 566, 639], "highest_polar_longitudinal_frequency_cm-1": 753}, "structure": {"cell": {"a": 3.878, "b": 13.027, "c": 2.985}, "sites": [["Cr", "4c", 0, 0.1842, 0.25], ["O", "4c", 0, 0.7143, 0.25], ["F", "4c", 0, 0.9103, 0.25]], "relaxed_in": "r²SCAN+U+rVV10 (U = 1 eV on Cr)", "starting_structure": "a calculated one from the Alexandria database"}, "ground_state": {"method": "r²SCAN+U+rVV10", "program": "dft", "energy_above_hull_meV_per_atom": 72, "magnetic_order": "ferromagnetic", "kind_of_order_is_decided_in_this_method": false}, "notes_on_the_results": {"notes": ["Light that passes straight through the layers has indices of 1.880 and 1.945, which differ by 0.065.", "For a field straight across the layers the static permittivity is 2.92. Of the 2.92 that the ions add to the mean permittivity, 1.33 comes from the vibration at 526 cm⁻¹ (kinetic energy 72% O and 27% Cr), 1.08 from that at 476 cm⁻¹ (67% O and 30% Cr) and 0.31 from that at 427 cm⁻¹ (76% F and 14% O). The polar vibrations' mean frequency, weighted by what each adds and taken over inverse squares, is 495 cm⁻¹.", "The lowest optical vibration's kinetic energy is 90% F, and the highest one's 97% O.", "The structure's symmetry forbids piezoelectricity.", "For comparison, the crystal was relaxed again and calculated wholly in PBEsol, with a U of 2.8 eV on Cr, without dispersion forces. Its volume there is 8.9% larger. Its gap on the k-mesh is then 1.93 eV. That gives a mean electronic permittivity of 3.67 and a static one of 6.30, with the lowest vibration at 140 cm⁻¹. That relaxation, and any run in PBEsol with phonons or Berry phases, count in this record's times, but not in its values.", "The remaining notes are on the crystal's structure and ground state.", "Another structure of this formula, one from the Materials Project in space group Pmmn, lies 29 meV per atom below the crystal.", "The magnetic order is undecided, since the lowest states are too close to rank with confidence."]}, "run_times": {"this_property": ["r²SCAN+U+rVV10 finite-difference Γ-point phonons with their ground state (6 atoms, 192 k-points, spin-polarised): 30 s on 16 vCPUs (AMD EPYC).", "r²SCAN+U+rVV10 single point with Berry-phase polarisation, 7 runs (6 atoms, 640 k-points, spin-polarised): 19 to 28 s each on 4 vCPUs (Intel Xeon), summing to 3.0 min.", "r²SCAN+U+rVV10 single point with Berry-phase polarisation, 3 runs (6 atoms, 640 k-points, spin-polarised): 12 to 17 s each on 16 vCPUs (AMD EPYC), summing to 46 s.", "HSE06 single point (6 atoms, 60 k-points, spin-polarised): 9 s on 16 vCPUs (AMD EPYC).", "HSE06 DFPT permittivity and Born charges with their ground state (6 atoms, 60 k-points, further k-points of its own for the field's response, spin-polarised): 2.5 min on 16 vCPUs (AMD EPYC).", "PBEsol+U single point (6 atoms, 120 k-points, spin-polarised): 7 s on 4 vCPUs (AMD EPYC).", "PBEsol+U relaxation, 3 runs (6 atoms, spin-polarised): from 10 s (120 k-points, 2 steps) to 17 s (120 k-points, 10 steps) on 4 vCPUs (AMD EPYC), summing to 43 s.", "PBEsol+U single point with band energies, 2 runs (6 atoms, 448 k-points, spin-polarised): 12 s (bands at 8 k-points) and 16 s (bands at 125 k-points) on 4 vCPUs (AMD EPYC).", "PBEsol+U DFPT Γ-point phonons, permittivity and Born charges with their ground state (6 atoms, 192 k-points, further k-points of its own for the field's response, spin-polarised): 26 s on 16 vCPUs (AMD EPYC).", "Together these used 86 vCPU-minutes."]}}